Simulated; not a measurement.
{"formula": "La2HfO5", "space_group": "Pnma", "property": "Seebeck coefficient against doping and temperature", "of": {"carriers": "holes"}, "method": {"name": "Boltzmann equation at a constant relaxation time, on r²SCAN's bands with spin–orbit coupling", "program": "The DFT code and BoltzTraP2 26.3.1", "known_error": "In our only tests with gaps over 1 eV in r²SCAN, on three oxides and TiCoSb, whose gaps reach 2.2 eV, it fell short of all 14 measured coefficients, typically by a third. Our checks add no k-points between the lines that a note describes, so a value can occasionally be off by several times what they show, above all where many bands cross near an edge, as in a supercell."}, "notes": ["Each mass is that of one parabolic band with as many holes and the same conductivity or Seebeck coefficient.", "The values without an axis are for grains of all orientations side by side.", "While one sign of carrier conducts, the coefficient depends on how the relaxation time changes with energy, and not on its length. The second set of values has scattering in proportion to the density of states, which in doped crystals missed measurements by more, nearly always falling short, and sometimes had the wrong sign.", "Doping only moves the Fermi level in the static crystal's bands, which is crude at 10²¹ per cm³. Phonon drag and polarons are left out, and whether the crystal can be so doped or so heated isn't calculated.", "The remaining notes are on the crystal's structure and ground state.", "The gap in r²SCAN is typically 20 to 30% too narrow, by our tests."], "caution": "Some of these results are doubtful; see the notes after them.", "structure": {"cell": {"a": 11.179, "b": 3.945, "c": 11.897}, "sites": [["La", "4c", 0.1101, 0.25, 0.2212], ["La", "4c", 0.1324, 0.25, 0.5629], ["Hf", "4c", 0.179, 0.25, 0.8821], ["O", "4c", 0.0118, 0.25, 0.8403], ["O", "4c", 0.2304, 0.25, 0.046], ["O", "4c", 0.2642, 0.25, 0.3857], ["O", "4c", 0.2632, 0.25, 0.7327], ["O", "4c", 0.4966, 0.25, 0.1023]], "relaxed_in": "r²SCAN", "starting_structure": "a calculated one from the Materials Project"}, "values": {"net_doping_per_cm3": [1e+18, 1e+19, 1e+20, 1e+21], "seebeck_coefficient_microvolt_per_K": {"300 K": [736, 537, 339, 143], "600 K": [796, 598, 399, 202], "900 K": [837, 638, 440, 242]}, "seebeck_coefficient_with_scattering_by_density_of_states_microvolt_per_K": {"300 K": [698, 499, 301, 107], "600 K": [764, 566, 367, 169], "900 K": [808, 610, 411, 214]}, "seebeck_coefficient_by_axis_microvolt_per_K": {"a": {"300 K": [759, 561, 363, 170], "600 K": [832, 634, 436, 240], "900 K": [870, 672, 473, 276]}, "b": {"300 K": [753, 554, 356, 160], "600 K": [805, 607, 408, 209], "900 K": [842, 643, 445, 247]}, "c": {"300 K": [713, 514, 316, 116], "600 K": [774, 576, 378, 180], "900 K": [818, 620, 422, 224]}}, "conductivity_over_relaxation_time_1e18_per_ohm_m_s": {"300 K": [0.0063, 0.063, 0.62, 5.4], "600 K": [0.0035, 0.035, 0.35, 3.1], "900 K": [0.0023, 0.023, 0.23, 2.1]}, "conductivity_over_relaxation_time_by_axis_1e18_per_ohm_m_s": {"a": {"300 K": [0.0012, 0.012, 0.12, 1.2], "600 K": [0.00091, 0.0091, 0.09, 0.85], "900 K": [0.0007, 0.007, 0.069, 0.67]}, "b": {"300 K": [0.0093, 0.093, 0.92, 8.6], "600 K": [0.0058, 0.058, 0.58, 5.3], "900 K": [0.0039, 0.039, 0.39, 3.6]}, "c": {"300 K": [0.0083, 0.083, 0.81, 6.4], "600 K": [0.0039, 0.039, 0.38, 3.3], "900 K": [0.0023, 0.023, 0.23, 2.1]}}, "fermi_level_below_the_valence_band_top_eV": {"300 K": [-0.17, -0.11, -0.05, 0.02], "600 K": [-0.39, -0.28, -0.16, -0.03], "900 K": [-0.64, -0.46, -0.28, -0.1]}, "conductivity_mass_in_electron_masses": {"300 K": [4.5, 4.5, 4.6, 5.2], "600 K": [8.0, 8.0, 8.1, 9.0], "900 K": [12, 12, 12, 13]}, "seebeck_mass_in_electron_masses": {"300 K": [6.5, 6.5, 6.4, 5.7], "600 K": [5.2, 5.2, 5.2, 4.9], "900 K": [4.8, 4.8, 4.7, 4.6]}, "highest_power_factor_over_relaxation_time_1e10_W_per_m_K2_s": {"300 K": 12, "600 K": 13, "900 K": 12}, "doping_at_that_power_factor_per_cm3": {"300 K": 6e+20, "600 K": 1e+21, "900 K": 1e+21}, "seebeck_coefficient_at_that_power_factor_microvolt_per_K": {"300 K": 185, "600 K": 202, "900 K": 242}, "gap_of_these_bands_eV": 4.58}, "ground_state": {"method": "r²SCAN", "program": "dft", "energy_above_hull_meV_per_atom": 30, "magnetic_order": "none"}, "notes_on_the_results": {"notes": ["The bands have a gap of 4.58 eV, against a gap of 4.59 eV without spin–orbit coupling. r²SCAN puts empty f bands too low and filled ones too high, so these results would be unreliable if the narrow f bands of La lay near a band edge, which this calculation doesn't tell.", "Within 0.3 eV of their top, the valence bands have maxima at a point near k = (0.44, 0.33, 0) (2 valleys, shared by 2 bands), at Γ (one valley, 0.06 eV lower), at a point near k = (0, 0.34, 0) (2 valleys, 0.10 eV lower), at the zone-boundary point k = (0.5, 0, 0) (one valley, 0.13 eV lower) and further off at other points. Here k is in the reciprocal axes of the conventional cell. Valleys with a barrier of under 15 meV between them count as one. Where two bands cross, the interpolation can make the crossing look like a valley.", "The sums count the calculated bands' states within 1.2 eV of the band edges, with BoltzTraP2's limit on the Fermi function's argument (fd._FD_XMAX) set to 60. For the second set, our script finds the mean squared velocity at each energy in bins of 0.005 meV, on up to eight randomly shifted k-meshes.", "BoltzTraP2 interpolated the bands from 261 k-points that symmetry leaves distinct, and misses further points near the edges by about 2 meV. The crystal's lattice planes lie up to 11.9 Å apart, so each k-point near a band edge was put on a line of 16 across the zone, at right angles to those planes. As a check, the sums were repeated with lines of half as many, and with a Fourier series that is smoother from one line to the next, each time with other random shifts. That changes the given tables of Seebeck coefficients and conductivities by 5% or less, with a coefficient's size taken as at least 86 μV/K and at most 500.", "The highest power factor is sought among the dopings of 10¹⁷ to 10²¹ per cm³ that give the coefficient the carriers' own sign, and leave the Fermi level within 0.5 eV of the gap. At 600 and 900 K it is still rising at one of those limits."]}, "run_times": {"this_property": ["r²SCAN+SOC single point with band energies, 3 runs (32 atoms, 20 k-points): from 30 s (bands at 4 k-points) to 1.8 min (bands at 53 k-points) on 16 vCPUs (AMD EPYC), summing to 3.3 min.", "r²SCAN+SOC single point with band energies, 2 runs (32 atoms, 20 k-points, bands at 109 k-points): 4.2 to 5.0 min each on 16 vCPUs (Intel Xeon).", "BoltzTraP2, band interpolation and Boltzmann transport, 3 runs (32 atoms, 40 bands): from 37 s (144 irreducible k-points) to 44 s (261 irreducible k-points) on 4 vCPUs (AMD EPYC), summing to 2.0 min.", "BoltzTraP2, band interpolation and search for valleys (32 atoms, 40 bands, 49 irreducible k-points): 2 s on 4 vCPUs (Intel Xeon).", "Together these used 3.5 vCPU-hours."]}}